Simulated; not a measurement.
{"formula": "GdRuIrSi2", "space_group": "I-4m2", "property": "band gap", "method": {"name": "HSE06, without phonons or spin–orbit coupling", "program": "dft", "known_error": "In our tests HSE06 closed several narrow gaps, of up to 0.3 eV, and an optical one of 0.75 eV. A zero can also be false where the real crystal has a lower symmetry."}, "notes": ["The remaining notes are on the crystal's structure and ground state.", "r²SCAN can choose the wrong magnetic order in a metal."], "values": {"band_gap_eV": 0.0}, "structure": {"cell": {"a": 4.126, "c": 9.769}, "sites": [["Gd", "2a", 0, 0, 0], ["Ru", "2c", 0, 0.5, 0.25], ["Ir", "2d", 0, 0.5, 0.75], ["Si", "4e", 0, 0, 0.3717]], "relaxed_in": "r²SCAN", "starting_structure": "a calculated one from the Open Quantum Materials Database"}, "ground_state": {"method": "r²SCAN", "program": "dft", "energy_above_hull_meV_per_atom": 0, "band_gap_eV": 0.0, "band_gap_with_spin_orbit_eV": 0.0, "magnetic_order": "antiferromagnetic"}, "run_times": {"this_property": ["HSE06 single point with band energies, 2 runs (10 atoms, 135 k-points, bands at 10 k-points, spin-polarised): 95 s to 1.9 min each on 16 vCPUs (Intel Xeon).", "PBEsol+U single point, 2 runs (10 atoms, 25 k-points, spin-polarised): 8 s each on 4 vCPUs (Intel Xeon).", "PBEsol+U search for the lowest filling of the orbitals (10 atoms, 25 k-points, spin-polarised, light settings): 9 s on 4 vCPUs (Intel Xeon).", "Together these used 57 vCPU-minutes."]}}